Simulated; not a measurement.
{"material": "Rh3Te8", "space_group": "R-3 (148)", "method": "Plane-wave PAW DFT in our DFT code, on a perfect, fully ordered crystal, which may really be disordered, or stable only at another pressure or temperature. The main method, r²SCAN, relaxed it at 0 K within its space group, and searched its primitive cell for a lower electronic or magnetic state. Its Fermi surface is in r²SCAN, PBEsol, LAK (the meta-GGA of Lebeda, Aschebrock and Kümmel), HSE06 and r²SCAN with spin–orbit coupling, all from that structure and any moments, with no further search. Spin–orbit coupling is left out unless it's named. The interpolated bands were cut into sheets at a row of energies, for a thermal mean at 295 K, and Chambers's formula was summed over the electrons' semiclassical orbits on them, without magnetic breakdown. Except in any section on phonons, the scattering isn't calculated. Every state is assumed to have either the same mean free path λ or the same relaxation time, whose size then cancels from the weak-field Hall coefficient.", "definitions": "The Hall tensor R is that of E = (R B) × J, and is negative for electrons. Its mean is a third of its trace. The Hall density is 1/|eR|, from that mean, and counts the carriers only for a single round pocket. ρλ is the resistivity times an equal path, and its mean is that of the mean conductivity. The Hall mobility is the size of the mean R over the mean resistivity, so in an anisotropic metal it mixes directions. It's left out where the anisotropy is extreme, or puts it above the mobility for every choice of axes. The ballistic conductance is per area of the named plane. x lies along a, y in the plane of a and b, and z at right angles to both.", "tests": "Our tests, as shares of a Hall tensor's largest component (or of 0.5e-10 m³/C, if that is more), for assumed scattering: in the main method, finer meshes and sheets moved about 4,000 metals' tensors at 0 K by a median 0.3%, about one in 100 by over 10%, and the worst by 56%. Our own sum over the triangles stands in for the orbits where the usual sheets failed, where ρλ differs over tenfold between directions, or where the tensors at 0 and 295 K lie very far apart. In PBEsol, VASP with BoltzTraP2 repeated 131 cells of up to 8 atoms within a median 2.5% for equal paths and 5% for equal times, though a tenth were over about 20% off, and the worst 73%. The finer settings moved the mean transverse magnetoresistance at 100 T nm by a median 0.3% of itself and up to 20%, where it's over 0.001%. HSE06's k-mesh is twice as coarse as the others', and neither it nor the phonons' meshes were tested.", "lab_check": "Our Hall coefficients missed their lab check, which was fixed beforehand for equal paths. In 15 nonmagnetic compounds at room temperature, two of them silicides and none an aluminide, the main method's differed from the measured ones by a median 59%, with one sign wrong, and 5 of 14 elements' signs were wrong too. For equal times the compounds' differed by 57%, with no sign wrong. With the phonons' own scattering they differed by 39%, with no sign wrong, in the 14 that gave a value. Most of the measurements are of films or were read off figures, and three doubtful ones were left out. Other studies of three of our worst misses, which we looked for only afterwards, differ from those used by up to tenfold and lie nearer to ours, so these figures may overstate our errors up to twofold.", "series": ["The Rh–Te system: Hall coefficients"], "doubts": ["Dispersion may matter to its structure, and was left out, so any weakly bound layers or chains may lie too far apart.", "Some of these results are doubtful; see the notes after them."], "with_the_phonons'_scattering": "Its phonons weren't calculated, so its stability is unchecked too.", "Hall_coefficient_at_295_K_for_assumed_scattering_1e-10_m3_C": {"r²SCAN": {"equal_mean_free_paths": {"field along a": -18.4, "field along c": -15.6, "mean": -17.4}, "equal_relaxation_times": {"field along a": -12.1, "field along c": -15.3, "mean": -13.2}}, "PBEsol": {"equal_mean_free_paths": {"field along a": -19.2, "field along c": -14.7, "mean": -17.7}, "equal_relaxation_times": {"field along a": -12.5, "field along c": -15.1, "mean": -13.4}}, "LAK": {"equal_mean_free_paths": {"field along a": -17.7, "field along c": -15.8, "mean": -17.1}, "equal_relaxation_times": {"field along a": -11.7, "field along c": -15.3, "mean": -12.9}}, "HSE06": {"equal_mean_free_paths": {"field along a": -16.7, "field along c": -14.3, "mean": -15.9}, "equal_relaxation_times": {"field along a": -9.22, "field along c": -14.2, "mean": -10.9}}, "r²SCAN with spin–orbit coupling": {"equal_mean_free_paths": {"field along a": -18.3, "field along c": -15.7, "mean": -17.5}, "equal_relaxation_times": {"field along a": -12.7, "field along c": -15.7, "mean": -13.7}}}, "its_mean_for_equal_paths": {"sign": "All 5 methods with a value have it negative, though they share that assumption.", "range_across_methods_1e-10_m3_C": 1.8, "as_percent_of_their_mean_size": 11.0}, "from_that_mean": {"r²SCAN": {"sign": "as of electrons", "Hall_density_1e22_per_cm3": 0.358, "Hall_density_per_atom": 0.0896, "Hall_mobility_for_each_nm_of_path_cm2_V_s": 4.48}, "PBEsol": {"sign": "as of electrons", "Hall_density_1e22_per_cm3": 0.352, "Hall_density_per_atom": 0.0881, "Hall_mobility_for_each_nm_of_path_cm2_V_s": 4.67}, "LAK": {"sign": "as of electrons", "Hall_density_1e22_per_cm3": 0.365, "Hall_density_per_atom": 0.0915, "Hall_mobility_for_each_nm_of_path_cm2_V_s": 4.36}, "HSE06": {"sign": "as of electrons", "Hall_density_1e22_per_cm3": 0.392, "Hall_density_per_atom": 0.0982, "Hall_mobility_for_each_nm_of_path_cm2_V_s": 3.99}, "r²SCAN with spin–orbit coupling": {"sign": "as of electrons", "Hall_density_1e22_per_cm3": 0.358, "Hall_density_per_atom": 0.0895, "Hall_mobility_for_each_nm_of_path_cm2_V_s": 4.48}}, "by_band_in_r²SCAN_for_equal_paths": {"about": "The bands near the Fermi level, upwards in energy, but for those with next to no part. Two that a screw axis sticks together on a face of the zone count as one.", "bands": [{"percent_of_the_conductivity": 76.1, "part_of_the_mean_Hall_coefficient_1e-10_m3_C": -6.73}, {"percent_of_the_conductivity": 23.9, "part_of_the_mean_Hall_coefficient_1e-10_m3_C": -10.7}]}, "magnetoresistance": {"about": "The rise of the resistivity in a field, in % and to no finer than 0.001, for equal paths. It depends only on the field times the path. A mean is over fields and currents along x, y and z. These values have no lab check.", "transverse_mean": {"r²SCAN": {"100 T nm": 0.52, "1000 T nm": 21.0}, "PBEsol": {"100 T nm": 0.65, "1000 T nm": 25.0}, "LAK": {"100 T nm": 0.5, "1000 T nm": 21.0}, "HSE06": {"100 T nm": 0.6, "1000 T nm": 23.0}, "r²SCAN with spin–orbit coupling": {"100 T nm": 0.51, "1000 T nm": 21.0}}, "longitudinal_mean": {"r²SCAN": {"100 T nm": 0.35, "1000 T nm": 7.9}, "PBEsol": {"100 T nm": 0.48, "1000 T nm": 11.0}, "LAK": {"100 T nm": 0.32, "1000 T nm": 7.4}, "HSE06": {"100 T nm": 0.42, "1000 T nm": 11.0}, "r²SCAN with spin–orbit coupling": {"100 T nm": 0.35, "1000 T nm": 8.0}}, "in_r²SCAN_at_100_T_nm": {"field along x": {"current along x": 0.15, "current along y": 0.17, "current along z": 1.1}, "field along y": {"current along x": 0.17, "current along y": 0.15, "current along z": 1.1}, "field along z": {"current along x": 0.35, "current along y": 0.35, "current along z": 0.75}}}, "Fermi_surface": {"r²SCAN": {"rho_lambda_1e-16_ohm_m2": {"along a": 29.7, "along c": 102.0, "mean": 38.9}, "mean_speed_1e5_m_s": 4.44, "ballistic_conductance_1e15_S_m2": {"(0001)": 0.102, "(10-10)": 0.228, "(11-20)": 0.226, "(10-11)": 0.197}}, "PBEsol": {"rho_lambda_1e-16_ohm_m2": {"along a": 29.1, "along c": 96.1, "mean": 38.0}, "mean_speed_1e5_m_s": 4.3, "ballistic_conductance_1e15_S_m2": {"(0001)": 0.106, "(10-10)": 0.232, "(11-20)": 0.231, "(10-11)": 0.201}}, "LAK": {"rho_lambda_1e-16_ohm_m2": {"along a": 30.0, "along c": 101.0, "mean": 39.2}, "mean_speed_1e5_m_s": 4.42, "ballistic_conductance_1e15_S_m2": {"(0001)": 0.103, "(10-10)": 0.226, "(11-20)": 0.225, "(10-11)": 0.196}}, "HSE06": {"rho_lambda_1e-16_ohm_m2": {"along a": 30.6, "along c": 101.0, "mean": 39.8}, "mean_speed_1e5_m_s": 4.85, "ballistic_conductance_1e15_S_m2": {"(0001)": 0.102, "(10-10)": 0.222, "(11-20)": 0.221, "(10-11)": 0.192}}, "r²SCAN with spin–orbit coupling": {"rho_lambda_1e-16_ohm_m2": {"along a": 29.7, "along c": 103.0, "mean": 39.0}, "mean_speed_1e5_m_s": 4.31, "ballistic_conductance_1e15_S_m2": {"(0001)": 0.101, "(10-10)": 0.227, "(11-20)": 0.226, "(10-11)": 0.196}}}, "at_0_K": {"Hall_coefficient_1e-10_m3_C": {"r²SCAN": {"equal_mean_free_paths": {"field along a": -19.4, "field along c": -16.6, "mean": -18.4}, "equal_relaxation_times": {"field along a": -12.4, "field along c": -15.3, "mean": -13.4}}}, "largest_change_of_a_component_with_finer_meshes_and_sheets_in_r²SCAN": {"equal_mean_free_paths": {"1e-10_m3_C": 0.065, "percent_of_the_largest_component": 0.3}, "equal_relaxation_times": {"1e-10_m3_C": 0.039, "percent_of_the_largest_component": 0.3}}}, "copper_calculated_likewise": {"Hall_coefficient_at_295_K_1e-10_m3_C": {"with_the_phonons'_scattering": {"r²SCAN": -0.399, "PBEsol": -0.389, "RPBE": -0.477}, "equal_mean_free_paths": {"r²SCAN": -0.357, "PBEsol": -0.358, "LAK": -0.35, "HSE06": -0.375}, "equal_relaxation_times": {"r²SCAN": -0.452, "PBEsol": -0.453, "LAK": -0.444, "HSE06": -0.472}}, "transverse_magnetoresistance_at_100_T_nm_percent": {"r²SCAN": 0.027, "PBEsol": 0.027, "LAK": 0.027, "HSE06": 0.028}}, "structure_in_r²SCAN": {"conventional_cell": {"lengths_A": [9.2645, 9.2645, 11.114], "angles_deg": [90.0, 90.0, 120.0]}, "primitive_vectors_A": [[4.6323, 2.6744, 3.7047], [-4.6323, 2.6744, 3.7047], [0.0, -5.3489, 3.7047]], "fractional_sites": [["Rh", 0.0, 0.0, 0.5], ["Rh", 0.5, 0.0, 0.0], ["Rh", 0.0, 0.5, 0.0], ["Te", 0.1302, 0.1302, 0.1302], ["Te", 0.8698, 0.8698, 0.8698], ["Te", 0.3762, 0.629, 0.1225], ["Te", 0.1225, 0.3762, 0.629], ["Te", 0.629, 0.1225, 0.3762], ["Te", 0.6238, 0.371, 0.8775], ["Te", 0.8775, 0.6238, 0.371], ["Te", 0.371, 0.8775, 0.6238]]}, "notes_on_the_results": {"doubts": ["In r²SCAN its ρλ differs 3.4-fold between directions, so a polycrystal's Hall coefficient can lie far from this mean."]}, "run_times": ["r²SCAN relaxation of the crystal, with a search for lower electronic states, in our DFT code (11 atoms): 252 s on 32 vCPUs (AMD EPYC 9755).", "r²SCAN Fermi sheets at 295 K, with their orbits in a magnetic field, in our DFT code (11 atoms): 65 s on 16 vCPUs (Intel Xeon).", "r²SCAN Fermi sheets at 0 K, with their orbits in a magnetic field, in our DFT code, 2 runs (11 atoms): 50 to 52 s each on 16 vCPUs (AMD EPYC, Intel Xeon).", "PBEsol Fermi sheets at 295 K, with their orbits in a magnetic field, in our DFT code (11 atoms): 60 s on 16 vCPUs (Intel Xeon).", "LAK Fermi sheets at 295 K, with their orbits in a magnetic field, in our DFT code (11 atoms): 31 s on 16 vCPUs (AMD EPYC).", "HSE06 Fermi sheets at 295 K, with their orbits in a magnetic field, in our DFT code (11 atoms): 103 s on 16 vCPUs (AMD EPYC).", "r²SCAN with spin–orbit coupling Fermi sheets at 295 K, with their orbits in a magnetic field, in our DFT code (11 atoms): 339 s on 16 vCPUs (Intel Xeon)."]}